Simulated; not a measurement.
{"formula": "K8I3BrCl4", "space_group": "R-3m", "property": "effective masses", "method": {"name": "r²SCAN+rVV10 without spin–orbit coupling or phonons, as the bare bands' conductivity masses, averaged over each edge's carriers at 300 K", "program": "The DFT code and BoltzTraP2 26.3.1", "known_error": "We have no test on bands as narrow as its holes', whose masses depend strongly on the functional, and whose real carriers often hop as small polarons, while in our tests the electrons' masses of 12 semiconductors were 8% off HSE06's."}, "notes": ["A carrier's mass is the harmonic mean over directions.", "The distance to the next band is the least at one k-point, among the states within 0.1 eV of the edge.", "Spin–orbit coupling on its heavy atoms can change the masses markedly.", "Spin–orbit coupling splits a degenerate valence top, and can make the holes' density-of-states mass lighter.", "Values are capped at 50 mₑ. A heavier mass is only rough, and the interpolation's noise can make it far too light.", "The calculated cell is nearly 4 copies of a smaller one. That folds the bands, so the next band can be the same one, brought from another wavevector.", "The remaining notes are on the crystal's structure and ground state.", "The gap of a halide in r²SCAN+rVV10 is typically 25 to 35% too narrow, by our tests.", "With spin–orbit coupling a gap in r²SCAN+rVV10 is usually too narrow, so it needn't be nearer the real one than the gap without."], "structure": {"cell": {"a": 9.272, "c": 22.8}, "sites": [["K", "6c", 0, 0, 0.2604], ["K", "18h", 0.1628, 0.8372, 0.5914], ["I", "9d", 0.5, 0, 0.5], ["Br", "3b", 0, 0, 0.5], ["Cl", "3a", 0, 0, 0], ["Cl", "9e", 0.5, 0, 0]], "relaxed_in": "r²SCAN+rVV10", "starting_structure": "a calculated one from the Alexandria database"}, "values": {"electron_mass_mₑ": 0.41, "electron_masses_by_direction_mₑ": {"in the ab plane": 0.43, "along c": 0.39}, "electron_density_of_states_mass_mₑ": 0.4, "effective_density_of_conduction_states_at_300_K_per_cm3": 6.5e+18, "distance_to_the_next_conduction_band_eV": 0.94, "hole_mass_mₑ": 3.3, "hole_masses_by_direction_mₑ": {"in the ab plane": 2.2, "along c": "over 50"}, "hole_density_of_states_mass_mₑ": 6.3, "effective_density_of_valence_states_at_300_K_per_cm3": 4e+20, "distance_to_the_next_valence_band_eV": 0.0}, "ground_state": {"method": "r²SCAN+rVV10", "program": "dft", "energy_above_hull_meV_per_atom": 19, "magnetic_order": "none"}, "notes_on_the_results": {"notes": ["Holes: 2.24 mₑ in the ab plane and 66 along c, with a harmonic mean of 3.31. Their density-of-states mass, with all bands and valleys, is 6.30 mₑ. Two bands meet at the edge, to within 5 meV."]}, "run_times": {"this_property": ["r²SCAN+rVV10 single point with band energies, 6 runs (16 atoms, 16 k-points): from 8 s (bands at 16 k-points) to 69 s (bands at 320 k-points) on 16 vCPUs (Intel Xeon), summing to 3.2 min.", "BoltzTraP2, band interpolation and Boltzmann transport (16 atoms, 6 bands, 355 irreducible k-points): 12 s on 4 vCPUs (AMD EPYC).", "Together these used 52 vCPU-minutes."]}}